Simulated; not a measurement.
{"formula": "Tb3Si2S8I", "space_group": "C2/c", "property": "electronic permittivity and Born charges", "method": {"name": "HSE06 perturbation theory, with the ions held, on the structure from r²SCAN", "program": "our DFT code", "known_error": "In our tests of HSE06 on 19 crystals without moments, the electronic permittivity was typically 2% from the measured one, and at worst 35% too low, but no tested crystal had 4f in the core."}, "notes": ["The indices and the reflectance, at normal incidence, hold well below the gap and above the vibrations, and the polarisability is by Clausius and Mossotti's relation. A single permittivity is a mean over directions, and the single index and the reflectance follow from the mean electronic permittivity. The principal indices are listed lowest first, and the birefringence is their spread.", "Tensors have x along a and y in the plane of a and b, and a Born tensor is that of the atom at its site's listed position, with a row for each direction of the field. An element's sites are numbered in the structure's order.", "The structure's stability wasn't tested in HSE06.", "The values leave out spin–orbit coupling.", "The remaining notes are on the crystal's structure and ground state.", "Tb is calculated as trivalent, with its 4f electrons held in the core, so their moment and levels are left out. Its PAW file is pslibrary's, regenerated with an added f projector that was set by agreement with VASP.", "The gap in r²SCAN is usually too narrow, but the 4f levels that are left out, above all Pr's and Tb's, can really lie inside a wide gap, and make the real one narrower still.", "With spin–orbit coupling a gap in r²SCAN is usually too narrow, so it needn't be nearer the real one than the gap without.", "The ground state's values with spin–orbit coupling are our DFT code's without it, plus the changes that VASP finds in r²SCAN, since our DFT code can't add it with our PAW files that hold 4f electrons in the core."], "caution": "Some of these results are doubtful; see the notes after them.", "structure": {"cell": {"a": 15.743, "b": 7.649, "c": 10.665, "beta": 99.41}, "sites": [["Tb", "4e", 0, 0.1143, 0.25], ["Tb", "8f", 0.2014, 0.3745, 0.6802], ["Si", "8f", 0.158, 0.0383, 0.0241], ["S", "8f", 0.0682, 0.1641, 0.5319], ["S", "8f", 0.1432, 0.2514, 0.1442], ["S", "8f", 0.147, 0.0982, 0.829], ["S", "8f", 0.2178, 0.4332, 0.4131], ["I", "4e", 0, 0.5199, 0.25]], "relaxed_in": "r²SCAN", "starting_structure": "a measured one from the Crystallography Open Database"}, "values": {"electronic_permittivity": 5.85, "refractive_index": 2.42, "principal_refractive_indices": [2.405, 2.415, 2.438], "birefringence": 0.033, "reflectance_below_the_gap": 0.172, "electronic_polarisability_Å3_per_formula_unit": 46.7, "electronic_permittivity_tensor": [[5.84, 0, -0.03], [0, 5.78, 0], [-0.03, 0, 5.93]], "born_charges_e": [{"site": "Tb1", "mean": 3.95, "tensor": [[4.58, 0, 0.06], [0, 3.21, 0], [0.08, 0, 4.06]]}, {"site": "Tb2", "mean": 3.99, "tensor": [[3.67, 0.31, -0.09], [0.16, 4.33, 0.32], [-0.24, 0.02, 3.97]]}, {"site": "Si", "mean": 2.75, "tensor": [[2.33, 0.01, -0.19], [-0.29, 2.55, 0.24], [-0.02, 0.22, 3.37]]}, {"site": "S1", "mean": -2.0, "tensor": [[-1.92, -0.02, -0.33], [-0.08, -1.81, -0.07], [-0.36, -0.15, -2.26]]}, {"site": "S2", "mean": -1.99, "tensor": [[-1.82, -0.11, 0.13], [-0.13, -2.37, -0.58], [0.15, -0.47, -1.79]]}, {"site": "S3", "mean": -2.04, "tensor": [[-1.88, -0.3, 0.22], [-0.27, -1.7, 0.43], [0.25, 0.46, -2.53]]}, {"site": "S4", "mean": -1.97, "tensor": [[-1.62, -0.31, 0.05], [-0.32, -1.76, 0.1], [0.06, 0.16, -2.52]]}, {"site": "I", "mean": -1.44, "tensor": [[-2.09, 0, 0.35], [0, -1.69, 0], [0.23, 0, -0.55]]}]}, "ground_state": {"method": "r²SCAN", "program": "our DFT code", "energy_above_hull_meV_per_atom": 13, "magnetic_order_without_4f_moments": "none"}, "notes_on_the_results": {"notes": ["The field's k-mesh was a little too coarse. So HSE06's response is corrected by two thirds of the change that r²SCAN shows from that mesh to a converged one, since HSE06's electronic permittivity changed by about that share in our tests. Uncorrected, the mean electronic permittivity is 5.75.", "The remaining notes are on the crystal's structure and ground state.", "The ground state's band edges weren't searched for again with spin–orbit coupling, so its gap with that may be too wide."]}, "run_times": {"this_property": ["Our DFT code, HSE06 single point (28 atoms, 9 k-points): 2.8 min on 16 vCPUs (Intel Xeon).", "Our DFT code, HSE06 DFPT permittivity and Born charges with their ground state (28 atoms, 9 k-points): 15 min on 32 vCPUs (AMD EPYC).", "Our DFT code, r²SCAN DFPT permittivity and Born charges with their ground state, 2 runs (28 atoms): 4.6 min (9 k-points) and 7.7 min (30 k-points, 240-point k-mesh for the field's response in a reduced basis) on 16 vCPUs.", "Together these used 12 vCPU-hours."]}}